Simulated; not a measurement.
{"formula": "RhAu4", "space_group": "I4/m", "property": "optical response and colour of a metal", "method": {"name": "r²SCAN", "program": "dft", "known_error": "In our tests on 21 metals, its reflectance near 633 nm missed the measured one by 4 percentage points in the median, but by 19 to 28 in copper, TiN and AuAl₂, and in an earlier test by 38 in VN."}, "notes": ["The spectrum is that of independent particles, without local fields or spin–orbit coupling. The free electrons' damping isn't calculated, but taken as 0.1 eV. The transitions between bands are smeared by 0.1 eV, and their lifetimes, which would smooth peaks and dips, are left out.", "A reflectance is a flat surface's at normal incidence, and the colour is that of its mirror reflection in daylight. They and ε are means over polarisations. The film is free-standing and has that mean ε, and the sunlight is AM1.5G. The sphere is far smaller than the wavelength, and a value for a range is a mean over photon energy.", "r²SCAN puts the filled d bands of Au too high, so any transitions from them begin too low, in a true metal by some tenths of an eV.", "The lowest plasmon is taken as the first energy at which ε₁ rises through zero with an ε₂ under 2, or under 5 if that zero is sharp. The strongest peak of energy loss can lie far higher. Over 8 eV ε₁ often grazes zero, so the plasmon can be many eV wide, and another zero could have counted. Its energy hasn't been tested against measurement."], "values": {"unscreened_plasma_energy_of_free_electrons_eV": 4.36, "least_unscreened_plasma_energy_over_polarisations_eV": 4.15, "polarisation_of_plasmon_and_onset": "none, as they are those of the mean ε", "lowest_plasmon_eV": 22.72, "interband_onset_eV": null, "reflectance_percent": {"450 nm": 60, "550 nm": 64, "633 nm": 65, "650 nm": 65}, "permittivity_at_633_nm": {"ε1": -7.2, "ε2": 32}, "interband_ε2": {"0.5 eV": 45, "0.75 eV": 30, "1 eV": 22, "1.25 eV": 22, "1.5 eV": 38, "2 eV": 30, "3 eV": 13, "5 eV": 5.5}, "plasmonic_quality_−ε1/ε2_at_633_nm": 0.23, "colour_CIELAB": {"L*": 84, "a*": 0, "b*": 3, "C*": 3}, "sunlight_absorbed_by_an_opaque_piece_percent": 38, "daylight_through_a_10_nm_film_percent": 17, "width_of_hyperbolic_range_eV": 0.0, "absorption_of_a_small_sphere_in_water_um2_per_um3": {"400 to 700 nm": 14, "700 to 1350 nm": 3.9}, "mean_interband_ε2_from_800_to_2500_nm": 29}, "structure": {"cell": {"a": 6.394, "c": 4.093}, "sites": [["Rh", "2a", 0, 0, 0], ["Au", "8h", 0.2026, 0.3977, 0]], "relaxed_in": "r²SCAN", "starting_structure": "a calculated one from the Alexandria database"}, "ground_state": {"method": "r²SCAN", "program": "dft", "energy_above_hull_meV_per_atom": 95, "magnetic_order": "none"}, "notes_on_the_results": {"notes": ["The free electrons' plasma energy is 4.36 eV (4.5 across c and 4.1 along c). The mean ε₁ first rises through zero at 1.02 eV, but with an ε₂ of 23 that is too damped to count as a plasmon. The lowest zero that is sharp, or has little loss, is the plasmon at 22.72 eV.", "Up to 8 eV, the mean ε₂ of the transitions between bands has a local peak of 45 at 1.6 eV. It is already over 1 at 0.3 eV, the lowest energy that is looked at, so no onset is given. A clear window, in which it stays under 1 just above the plasmon, is looked for only where the plasmon lies under 5 eV.", "The absorption of a small sphere of it in water has no strong, clear peak between 0.5 and 5 eV, but rises to 76 μm² per μm³ by 5 eV. The sphere's plasmon needs ε₁ near −3.5 and a small ε₂.", "From 6.96 eV to 7.46 eV, ε₁ is negative for one polarisation and positive for another, and that is the widest of several such stretches. But to count as hyperbolic it has to be larger in size than ε₂ in both, and no such range is 0.05 eV wide. Within that stretch it comes nearest at 7.36 eV, where ε is −0.12 + 4.1i across c and 0.13 + 4.4i along c."]}, "run_times": {"this_property": ["r²SCAN single point with independent-particle optics (5 atoms, 768 k-points, 384-point k-mesh for the optics, 79 bands, k·p interpolation between the k-points): 48 s on 4 vCPUs (Intel Xeon)."]}}